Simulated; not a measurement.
{"series": "Binding of Cl⁻, to give Pt(IV) with n × chloride, at a net charge of +4 − n", "what_changes": "the number of ligands, n", "about": "These values are gathered from the members' own records, and the series may have further members that aren't given here. A pair of members is compared in the methods that have both. The methods disagree on it if two put it in opposite orders, each by more than any stated margin, and it's otherwise too close to tell if one is within that margin. Signs are counted likewise. A percentage is null where the mean size is within the margin. Agreement between methods doesn't show that they're right.", "quantities": [{"quantity": "log₁₀ K of binding, with 12 outer waters", "methods_and_checks": ["Single points in def2-TZVPD and SMD water, with any CCSD(T) in a local approximation (DLPNO) and near its basis limit, on B3LYP-D4's structures and vibrations of the lowest forms that a learned potential proposed, at 25 °C. Any CCSD(T) has ωB97M-V's outer waters. All methods share their arrangements, which scatter by about 6 kJ/mol a solute, so small differences between members may be chance. Against 553 binding constants that were measured, or follow from measured constants, ωB97M-V's values with 12 outer waters were 2.5 powers of ten off on average (50% of their mean size), with a mean error of +1.8. The other methods' average misses were: PBE0-D3(BJ) 3.3, r²SCAN-D4 2.9, CCSD(T) 2.5 (on 131). Between like-charged cases that differ only in the ion or the ligand, the 2741 changes were off by 67% of their measured mean size, and 92% of the 1754 of a power of ten or more had the right sign. Within one oxidation state, the 2708 changes were off by 67% of their measured mean size, and 92% of the 1736 of a power of ten or more had the right sign. The check of ωB97M-V, whose marks were 2 powers of ten, 50% and 85%, was missed."], "members": [{"member": "n = 5", "note": "[PtCl₄(H₂O)₂] + Cl⁻ ⇌ [PtCl₅(H₂O)]⁻ + H₂O.", "ωB97M-V": 1.8, "PBE0-D3(BJ)": 1.9, "r²SCAN-D4": 0.9, "CCSD(T)": 3.1}, {"member": "n = 6", "note": "[PtCl₅(H₂O)]⁻ + Cl⁻ ⇌ [PtCl₆]²⁻ + H₂O.", "ωB97M-V": 0.4, "PBE0-D3(BJ)": -0.7, "r²SCAN-D4": -1.6, "CCSD(T)": 1.9}], "agreement": {"margin": 0.5, "all methods": {"on_each_member's_sign": {"agree": 1, "disagree": 1}, "on_each_pair's_order": {"agree": 1, "disagree": 0}}, "PBE0-D3(BJ) against ωB97M-V": {"on_each_member's_sign": {"agree": 1, "disagree": 0, "too_close_to_tell": 1}, "on_each_pair's_order": {"agree": 1, "disagree": 0}, "mean_difference": -0.5, "mean_absolute_difference_as_percent_of_the_mean_size": 54.5, "mean_absolute_difference_in_changes_between_members_as_percent_of_their_mean_size": 85.7}, "r²SCAN-D4 against ωB97M-V": {"on_each_member's_sign": {"agree": 1, "disagree": 0, "too_close_to_tell": 1}, "on_each_pair's_order": {"agree": 1, "disagree": 0}, "mean_difference": -1.45, "mean_absolute_difference_as_percent_of_the_mean_size": 131.8, "mean_absolute_difference_in_changes_between_members_as_percent_of_their_mean_size": 78.6}, "CCSD(T) against ωB97M-V": {"on_each_member's_sign": {"agree": 1, "disagree": 0, "too_close_to_tell": 1}, "on_each_pair's_order": {"agree": 1, "disagree": 0}, "mean_difference": 1.4, "mean_absolute_difference_as_percent_of_the_mean_size": 127.3, "mean_absolute_difference_in_changes_between_members_as_percent_of_their_mean_size": 14.3}}}, {"quantity": "log₁₀ K of binding, with no outer waters", "methods_and_checks": ["Single points in def2-TZVPD and SMD water, with any CCSD(T) in a local approximation (DLPNO) and near its basis limit, on B3LYP-D4's structures and vibrations of the lowest forms that a learned potential proposed, at 25 °C. Each species' form was chosen by ωB97M-V, allowing for outer waters, and so needn't be its lowest without them, or in another method. Against 553 binding constants that were measured, or follow from measured constants, ωB97M-V's values with no outer waters were 9.3 powers of ten off on average (185% of their mean size), with a mean error of +9.3. The other methods' average misses were: PBE0-D3(BJ) 10.0, r²SCAN-D4 10.1, LC-ωPBE-D3(BJ) 10.4, CCSD(T) 9.1 (on 188). Between like-charged cases that differ only in the ion or the ligand, the 2741 changes were off by 121% of their measured mean size, and 93% of the 1754 of a power of ten or more had the right sign. Within one oxidation state, the 2708 changes were off by 120% of their measured mean size, and 93% of the 1736 of a power of ten or more had the right sign. The check of ωB97M-V, whose marks were 2 powers of ten, 50% and 85%, was missed."], "members": [{"member": "n = 5", "note": "[PtCl₄(H₂O)₂] + Cl⁻ ⇌ [PtCl₅(H₂O)]⁻ + H₂O.", "ωB97M-V": 12.7, "PBE0-D3(BJ)": 13.6, "r²SCAN-D4": 13.4, "LC-ωPBE-D3(BJ)": 12.9, "CCSD(T)": 14.1}, {"member": "n = 6", "note": "[PtCl₅(H₂O)]⁻ + Cl⁻ ⇌ [PtCl₆]²⁻ + H₂O.", "ωB97M-V": 8.8, "PBE0-D3(BJ)": 9.3, "r²SCAN-D4": 9.0, "LC-ωPBE-D3(BJ)": 8.8, "CCSD(T)": 10.3}], "agreement": {"margin": 0.5, "all methods": {"on_each_member's_sign": {"agree": 2, "disagree": 0}, "on_each_pair's_order": {"agree": 1, "disagree": 0}}, "PBE0-D3(BJ) against ωB97M-V": {"on_each_member's_sign": {"agree": 2, "disagree": 0}, "on_each_pair's_order": {"agree": 1, "disagree": 0}, "mean_difference": 0.7, "mean_absolute_difference_as_percent_of_the_mean_size": 6.5, "mean_absolute_difference_in_changes_between_members_as_percent_of_their_mean_size": 10.3}, "r²SCAN-D4 against ωB97M-V": {"on_each_member's_sign": {"agree": 2, "disagree": 0}, "on_each_pair's_order": {"agree": 1, "disagree": 0}, "mean_difference": 0.45, "mean_absolute_difference_as_percent_of_the_mean_size": 4.2, "mean_absolute_difference_in_changes_between_members_as_percent_of_their_mean_size": 12.8}, "LC-ωPBE-D3(BJ) against ωB97M-V": {"on_each_member's_sign": {"agree": 2, "disagree": 0}, "on_each_pair's_order": {"agree": 1, "disagree": 0}, "mean_difference": 0.1, "mean_absolute_difference_as_percent_of_the_mean_size": 0.9, "mean_absolute_difference_in_changes_between_members_as_percent_of_their_mean_size": 5.1}, "CCSD(T) against ωB97M-V": {"on_each_member's_sign": {"agree": 2, "disagree": 0}, "on_each_pair's_order": {"agree": 1, "disagree": 0}, "mean_difference": 1.45, "mean_absolute_difference_as_percent_of_the_mean_size": 13.5, "mean_absolute_difference_in_changes_between_members_as_percent_of_their_mean_size": 2.6}}}, {"quantity": "the product's shortest bond from the centre to that ligand, in Å", "methods_and_checks": ["B3LYP-D4 in C-PCM water, with no outer waters. Each species' form was chosen by ωB97M-V, allowing for outer waters, and so needn't be its lowest without them, or in another method."], "members": [{"member": "n = 5", "note": "In [PtCl₅(H₂O)]⁻.", "B3LYP-D4": 2.301}, {"member": "n = 6", "note": "In [PtCl₆]²⁻.", "B3LYP-D4": 2.373}]}]}